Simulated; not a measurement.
{"formula": "LaAu2GaGe", "space_group": "P4/nmm", "property": "plasma frequency and Fermi velocity", "method": {"name": "r²SCAN", "program": "The DFT code and BoltzTraP2 26.3.1", "known_error": "In our tests on 28 metals, its plasma frequencies missed the measured ones by 13% in the median and were mostly too high, most of all in the magnets Fe and FeSn, at 1.7 and 2.6 times the measured."}, "notes": ["BoltzTraP2 interpolated the bands from 252 irreducible k-points. The sums over the Fermi surface are at 300 K, without spin–orbit coupling. The plasma frequency is Drude's, unscreened. All electrons are taken to have one mean free path λ, which isn't calculated. Correlations that make electrons heavier are left out."], "structure": {"origin_choice": 2, "cell": {"a": 4.427, "c": 10.626}, "sites": [["La", "2c", 0.25, 0.25, 0.2448], ["Au", "2a", 0.75, 0.25, 0], ["Au", "2c", 0.25, 0.25, 0.6267], ["Ga", "2b", 0.75, 0.25, 0.5], ["Ge", "2c", 0.25, 0.25, 0.8634]], "relaxed_in": "r²SCAN", "starting_structure": "a calculated one from the Open Quantum Materials Database"}, "values": {"plasma_frequency_eV": 4.9, "rms_fermi_velocity_1e5_m_per_s": 7.39, "resistivity_times_mean_free_path_1e-16_ohm_m2": 16.3, "lowest_plasma_frequency_eV": 4.31, "highest_plasma_frequency_eV": 5.17, "resistivity_times_mean_free_path_along_best_axis_1e-16_ohm_m2": 14.5, "resistivity_times_mean_free_path_along_worst_axis_1e-16_ohm_m2": 21.7}, "ground_state": {"method": "r²SCAN", "program": "dft", "energy_above_hull_meV_per_atom": 0, "magnetic_order": "none"}, "notes_on_the_results": {"notes": ["The plasma frequency is 5.17 eV in the ab plane and 4.31 along c, with a root mean square of 4.90. On their own k-mesh, these sums have 0.35 states per eV and atom at the Fermi level.", "The resistivity times λ is 14.5 × 10⁻¹⁶ Ω m² in the ab plane and 21.7 along c, with a harmonic mean of 16.3."]}, "run_times": {"this_property": ["r²SCAN single point with band energies (10 atoms, 256 k-points, bands at 50 k-points): 23 s on 4 vCPUs (AMD EPYC).", "r²SCAN single point with band energies, 4 runs (10 atoms, 256 k-points): from 9 s (bands at 252 k-points) to 26 s (bands at 320 k-points) on 16 vCPUs (AMD EPYC), summing to 66 s.", "BoltzTraP2, band interpolation and Boltzmann transport, 3 runs (10 atoms, 5 bands): from 7 s (252 irreducible k-points) to 12 s (50 irreducible k-points) on 4 vCPUs, summing to 27 s.", "Together these used 21 vCPU-minutes."]}}